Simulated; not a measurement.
{"formula": "SrTa2N4", "space_group": "Cmcm", "property": "lattice thermal conductivity", "of": {"temperature_K": 300}, "method": {"name": "harmonic phonons by finite displacements in r²SCAN", "program": "Our DFT code for the forces and phonopy 4.13 for the interpolation, with our own scripts for the force constants and sums", "known_error": "In our tests of r²SCAN, 11 of 136 crystals with a measured structure had an imaginary mode, and in 7 crystals whose lowest mode was at 20i to 73i cm⁻¹, VASP's lay within 9 cm⁻¹ of it."}, "notes": ["The values leave out spin–orbit coupling."], "caution": "Some of these results are doubtful; see the notes after them.", "structure": {"cell": {"a": 3.131, "b": 10.521, "c": 10.651}, "sites": [["Sr", "4c", 0, 0.1102, 0.25], ["Ta", "8f", 0, 0.3648, 0.074], ["N", "4a", 0, 0, 0], ["N", "4c", 0, 0.4245, 0.25], ["N", "8f", 0, 0.2547, 0.6038]], "relaxed_in": "r²SCAN", "starting_structure": "a calculated one from the Alexandria database"}, "values": {"conductivity_W_per_m_K": null}, "ground_state": {"method": "r²SCAN", "program": "our DFT code", "energy_above_hull_meV_per_atom": 3, "magnetic_order": "none"}, "notes_on_the_results": {"notes": ["No conductivity was calculated, since the Boltzmann equation needs every phonon to be real.", "There are imaginary modes at 4 of the 12 wavevectors that were calculated. The lowest calculated mode is 197i cm⁻¹ at Γ. It has 76% of its kinetic energy on N and 18% on Ta, and moves the atoms mostly along a. N moves furthest. So the crystal would distort at 0 K, unless zero-point motion prevents it. Heat can make such a structure stable, which harmonic phonons can't show.", "The remaining notes are on the crystal's structure and ground state.", "At its size, the gap in r²SCAN is typically 20 to 40% too narrow, by our tests, and can be under half the real one."]}, "run_times": {"this_property": ["Our DFT code, r²SCAN single point, 116 runs: from 13 s (14 atoms, 384 k-points) to 3.2 min (84 atoms, 64 k-points) on 16 vCPUs (AMD EPYC), summing to 2.6 h.", "Our DFT code, r²SCAN DFPT permittivity and Born charges with their ground state (14 atoms, 180 k-points, further k-points of its own for the field's response): 75 s on 16 vCPUs (AMD EPYC).", "phonopy, phonon spectrum and thermal properties from given force constants (14 atoms): 15 s on 4 vCPUs (Intel Xeon).", "phonopy, phonon density of states from given force constants (14 atoms): 5 s on 4 vCPUs (Intel Xeon).", "Together these used 42 vCPU-hours."]}}